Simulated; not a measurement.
{"step": "MoHCp2* → MoCp2* + H*", "abbreviations": {"Cp": "cyclopentadienyl, C5H5"}, "face": "Mo(110)", "about": "Part of a network of reactions for the thermal atomic layer deposition of Mo on itself. The slab was cut from the crystal at rev-vdW-DF2's lattice (a = 3.149 Å), and is 6.7 Å thick, with its lowest 50% of atoms held. In rev-vdW-DF2's tests of this slab with Cl, CO and an adatom, a finer k-mesh than the energies' moved an energy of adsorption by up to 0.03 eV (1.5%), a wider cell (where the site was the same) by 0.02 eV (0.8%), and more held layers by 0.02 eV (0.9%), where the percentages are of those energies' mean size. ", "method": "Plane-wave PAW DFT in our DFT code. rev-vdW-DF2 made the structures and vibrations, from starts that learned potentials proposed, and r²SCAN+rVV10, optB88-vdW and RPBE are single points on those structures. optB88-vdW is close kin to rev-vdW-DF2, so their agreement shows little, and RPBE has no dispersion, so it binds large fragments too weakly. A star marks what is adsorbed. Each fragment is alone in its cell on a clean face, where a film that grows is crowded and rough. Energies are electronic, with no zero-point energy unless they say so. The slab is Mo100, with its lowest 50 atoms held, in a cell of 1.75 nm² by 25 Å, with a dipole correction. Its k-mesh is 2×2 shifted for structures and 3×3 for energies, which are extrapolated from a Gaussian smearing of 0.2 eV. Each energy had a search for lower electronic states. rev-vdW-DF2's also tested for a magnet, and the other methods have spin only where it found one. Wavenumbers are with the slab held still, so by the reduced mass the stretch of a bond to one of its atoms is too low, by up to about half where that atom is much the lighter. Reactants and products are each at their lowest found, and apart, from runs that aren't among those timed here. Atoms count as bonded within 1.22 times the sum of their covalent radii plus 0.1 Å, and hollows of different stacking aren't told apart.", "search": "The learned potential PET-MAD began 18 scans and 40 guesses with the bonds half made, and refined the lowest, which it also tried at 24 other places. Another learned potential climbed from 32 copies of the lowest tops. DFT tried 3 of the lowest paths, and a lower one may exist. Moves between sites and conformers are taken to be faster than the step. One calculator jumped between all these structures, which is the likely cause of any warning on its trajectory's energy.", "known_errors": ["Against 15 barriers of small molecules on Ru, Rh, Ir and NiAl, derived from measurements (three are those of functionals that match molecular beams, one of them RPBE), the mean absolute error was 0.41 eV (46% of the mean size) in rev-vdW-DF2, 0.50 (55%) in r²SCAN+rVV10, 0.35 (39%) in optB88-vdW and 0.16 (18%) in RPBE. On average rev-vdW-DF2 put the 7 from the gas 0.56 eV (77%) too low, the 5 splittings on the surface 0.29 eV (31%) too low and the 3 recombinations 0.28 eV (22%) too high. In rev-vdW-DF2, 29 differences between them of over 0.2 eV (0.87 on average) were 58% off, and 86% had the right sign. So rev-vdW-DF2 missed our pass mark (0.2 eV and 25%, with differences under 50% off and 85% right in sign). RPBE met it. Trends between faces are barely tested. No measured case had a halogen, a precursor or a large ligand, or was on Mo or a silicide.", "In all 26 whole reactions that were checked against tabulated enthalpies (of metal halides, carbonyls and RuO₄), all four methods put the way from the gaseous precursor to the film too far uphill, by a mean 1.6 to 1.9 eV a molecule (47% to 57% of the mean size). Their spread doesn't show this error, and how it's shared among the steps is unknown.", "A random 162 steps were searched again on PET-MAD alone, about three times as hard and from another seed. In rev-vdW-DF2 its top was over 0.1 eV lower (about 14% of a typical barrier) in 24, and that much higher in 11. Only 10 of the lower ones were converged saddles that lead to the products, and those were at most 0.5 eV lower.", "As a test of the program alone, VASP made r²SCAN+rVV10 single points on the same structures for 1099 steps of smaller fragments without spin. Its barriers differed from our DFT code's by a mean 0.004 eV (0.6% of their mean size), and by at most 0.03."], "outcome": "The top is a saddle that was converged on DFT's forces, with a negative curvature along its mode. DFT relaxations from its two sides gave the structures before and after it. Those could stop at 0.05 eV/Å, so either may be a shelf and no true minimum.", "top_above_the_reactants_eV": {"rev-vdW-DF2": 0.1, "r²SCAN+rVV10": 0.11, "optB88-vdW": 0.11, "RPBE": 0.12, "range": "0.02 eV, 18% of their mean size (0.01 eV without RPBE)"}, "reaction_energy_eV": {"rev-vdW-DF2": -0.12, "r²SCAN+rVV10": -0.17, "optB88-vdW": -0.11, "RPBE": -0.11, "range": "0.06 eV, 47% of their mean size (0.06 eV without RPBE)", "signs": "agree"}, "rates": {"about": "By transition-state theory, at kT/h over the highest in free energy of the top and the two sides, with no tunnelling, diffusion or count of equivalent paths. Where two fragments meet, a constant is per site, and is to be multiplied by both coverages. The adsorbate's atoms vibrate harmonically on a rigid slab, with imaginary modes and those under 50 cm⁻¹ raised to that, which understates the entropy of what is loosely bound.", "°C": [200, 300, 400], "forward": {"rev-vdW-DF2_zero_point_change_to_the_top_eV": -0.05, "rev-vdW-DF2_prefactor_over_the_top_at_300_°C_per_s": "5.6e+12", "log10_rate_constant_per_s": {"rev-vdW-DF2": [12.2, 12.3, 12.4], "r²SCAN+rVV10": [12.1, 12.2, 12.3], "optB88-vdW": [12.1, 12.2, 12.4], "RPBE": [11.9, 12.1, 12.2], "range": [0.3, 0.2, 0.2], "range_without_RPBE": [0.1, 0.1, 0.1]}}, "backward": {"rev-vdW-DF2_zero_point_change_to_the_top_eV": -0.01, "rev-vdW-DF2_prefactor_over_the_top_at_300_°C_per_s": "8.2e+12", "log10_rate_constant_per_s": {"rev-vdW-DF2": [10.6, 11.1, 11.4], "r²SCAN+rVV10": [10.1, 10.6, 11.0], "optB88-vdW": [10.7, 11.1, 11.4], "RPBE": [10.5, 11.0, 11.3], "range": [0.6, 0.5, 0.4], "range_without_RPBE": [0.6, 0.5, 0.4]}}}, "in_rev-vdW-DF2": {"apart": {"MoHCp2*": "Mo to 4 Mo; C to 1 Mo (×2); C to 2 Mo (×4); H to 1 Mo", "MoCp2*": "Mo to 4 Mo; C to 1 Mo (×4); C to 2 Mo; C to 3 Mo; H to 1 Mo", "H*": "H to 3 Mo"}, "along_the_path": {"before": {"eV_against_the_top_on_the_structures_mesh": -0.11, "parting_Mo1–H22_Å": 1.88, "bonded": "Mo to 4 Mo; C to 2 Mo (×4); C to 1 Mo (×2); H to 1 Mo"}, "top": {"eV_against_the_top_on_the_structures_mesh": 0.0, "parting_Mo1–H22_Å": 2.58, "bonded": "Mo to 4 Mo; C to 2 Mo (×3); C to 1 Mo (×3); H to 1 Mo; H to 2 Mo"}, "after": {"eV_against_the_top_on_the_structures_mesh": -0.17, "parting_Mo1–H22_Å": 3.39, "bonded": "Mo to 4 Mo; C to 2 Mo (×4); C to 1 Mo (×2); H to 1 Mo; H to 3 Mo"}}, "at_the_top": {"bonds_to_the_slab_Å": {"Mo1–Mo(s)": [2.58, 2.62, 2.76, 3.07], "C2–Mo(s)": [2.34, 2.61], "C4–Mo(s)": [2.33, 2.61], "C6–Mo(s)": [2.33, 2.56], "C8–Mo(s)": [2.17], "C10–Mo(s)": [2.32], "C18–Mo(s)": [2.5], "H19–Mo(s)": [2.13], "H22–Mo(s)": [1.87, 1.97]}, "own_bonds_Å": {"C2–C4": 1.49, "C4–C6": 1.49, "Mo1–C8": 2.45, "C6–C8": 1.49, "Mo1–H9": 2.15, "C2–C10": 1.48, "C8–C10": 1.49, "Mo1–C12": 2.36, "Mo1–C14": 2.35, "C12–C14": 1.43, "Mo1–C16": 2.33, "C14–C16": 1.42, "Mo1–C18": 2.29, "C16–C18": 1.45, "Mo1–C20": 2.34, "C12–C20": 1.42, "C18–C20": 1.44}, "bader_charge_e": -1.45, "bader_charges_e": {"Mo1": 0.62, "C2": -0.26, "C4": -0.26, "C6": -0.25, "C8": -0.33, "C10": -0.23, "C12": -0.13, "C14": -0.13, "C16": -0.13, "C18": -0.26, "C20": -0.11}, "work_function_eV": {"clean": 4.84, "with_it": 4.0}, "d_band_centre_of_the_bonded_atoms_when_clean_eV": -0.2, "largest_move_of_a_slab_atom_Å": 0.19, "wavenumbers_cm-1": "256i 62 79 105 113 125 136 159 180 193 265 279 299 325 338 401 513 534 557 576 698 700 736 757 759 765 789 795 804 822 844 858 874 893 899 912 918 951 960 963 1012 1023 1036 1053 1084 1141 1188 1193 1202 1246 1275 1304 1327 1342 1380 1389 2580 2668 3025 3031 3041 3052 3121 3129 3137 3143", "structure_Å": "Mo1 0.00 0.00 2.05; C2 -4.28 2.20 2.09; H3 -5.20 2.19 2.69; C4 -3.40 3.40 2.08; H5 -3.64 4.26 2.71; C6 -2.00 2.90 2.06; H7 -1.21 3.50 2.53; C8 -1.99 1.42 2.27; H9 -1.48 1.06 3.21; C10 -3.41 1.00 2.10; H11 -3.74 0.08 2.57; C12 0.23 -0.88 4.23; H13 -0.63 -1.06 4.87; C14 0.99 0.33 4.16; H15 0.81 1.23 4.74; C16 2.02 0.16 3.19; H17 2.81 0.88 2.96; C18 1.89 -1.16 2.64; H19 2.72 -1.71 2.11; C20 0.79 -1.81 3.31; H21 0.46 -2.83 3.13; H22 -2.01 -1.49 1.43; Mo(s) -0.73 -1.48 0.06; Mo(s) -1.55 1.27 0.15; Mo(s) 2.00 -1.32 0.14; Mo(s) 1.18 1.26 0.08; Mo(s) -5.14 3.73 0.17; Mo(s) -4.34 1.20 -0.02; Mo(s) -2.50 3.81 -0.02; Mo(s) -3.41 -1.37 0.04"}}, "notes": ["Whatever has over nine atoms other than H is in a wider cell than the rest. Each energy is taken against its own cell's clean slab."], "doubts": ["Some of these results are doubtful; see the notes after them."], "notes_on_the_results": {"doubts": ["MoHCp2* has a ring that lies on the slab, and holds its Mo by only one carbon, so it's well on the way to splitting.", "MoCp2* has a ring that lies on the slab, and holds its Mo by only one carbon, so it's well on the way to splitting."]}, "run_times": ["a search for a fragment's poses with the learned potential PET-MAD (122 atoms): 903 s on 16 vCPUs (AMD EPYC).", "a search for a step's saddles with the learned potential PET-MAD (122 atoms): 670 s on 16 vCPUs (AMD EPYC).", "rev-vdW-DF2 search for a saddle and its ends in our DFT code, with the learned potential PET-MAD choosing the steps (122 atoms): 1,901 s on 16 vCPUs (AMD EPYC).", "rev-vdW-DF2 relaxation of a slab in our DFT code (100 atoms): 112 s on 16 vCPUs (AMD EPYC).", "rev-vdW-DF2 single point on a slab in our DFT code, with a search for lower electronic states, 3 runs (100 to 122 atoms): 64 to 692 s each on 16 vCPUs (AMD EPYC).", "r²SCAN+rVV10 single point on a slab in our DFT code, with a search for lower electronic states, 2 runs (100 to 122 atoms): 253 to 458 s each on 16 vCPUs (AMD EPYC).", "optB88-vdW single point on a slab in our DFT code, with a search for lower electronic states, 2 runs (100 to 122 atoms): 78 to 156 s each on 16 vCPUs (AMD EPYC).", "RPBE single point on a slab in our DFT code, with a search for lower electronic states, 2 runs (100 to 122 atoms): 63 to 124 s each on 16 vCPUs (AMD EPYC).", "searches for saddles and their ends with a learned potential, and not DFT (122 atoms): 27 s on one shared H100.", "rev-vdW-DF2 force constants of an adsorbate by finite differences in our DFT code, 4 runs (122 atoms): 1,567 to 2,016 s each on 16 vCPUs (AMD EPYC, Intel Xeon)."]}